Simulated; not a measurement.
{"formula": "Ta5GeB2", "space_group": "I4/mcm", "property": "surface energy and work function", "of": {"face": "(1 0 1)", "terminations": ["Ta, with Ge at 0.29 Å beneath it as cut", "B, with Ta at 0.50 Å beneath it as cut"]}, "method": {"name": "r²SCAN on a slab", "program": "dft", "known_error": "In our r²SCAN tests, work functions were 0.2 eV too low on average and up to 0.7 (37 faces of 16 crystals), and five elements' mean surface energies within 21% of measurement; compounds' are untested."}, "notes": ["The surface stress is rough: in our test on one face of a metal, it went from 0.8 to 1.9 N/m with the mesh and the thickness.", "The slab's two sides differ, so its energy and stress are their means, and any pair of numbers is in the order of the terminations.", "The slab is bare and stoichiometric. A learned potential (PET-OMat) chose its cut and starting positions, from which r²SCAN relaxed it, with its middle held. A reconstruction may have been missed, and no other thickness was tried.", "The values leave out spin–orbit coupling."], "structure": {"cell": {"a": 6.248, "c": 11.614}, "sites": [["Ta", "4c", 0, 0, 0], ["Ta", "16l", 0.166, 0.666, 0.1373], ["Ge", "4a", 0, 0, 0.25], ["B", "8h", 0.3803, 0.8803, 0]], "relaxed_in": "r²SCAN", "starting_structure": "a calculated one from the Materials Project", "slab": {"atoms": 32, "thickness_A": 11.0, "surface_cell": {"a": 6.25, "b": 7.3, "gamma": 115.3}}}, "values": {"mean_surface_energy_J_per_m2": 3.28, "work_function_eV": [3.66, 4.21], "mean_tensile_surface_stress_averaged_over_directions_N_per_m": 3.0, "outer_atoms_move_out_from_slab_middle_A": [{"Ta": -0.18}, {"B": -0.26}]}, "ground_state": {"method": "r²SCAN", "program": "dft", "energy_above_hull_meV_per_atom": 0, "magnetic_order": "none"}, "notes_on_the_results": {"notes": ["The cut breaks 36.4 Ta–Ta (2.82 to 3.34 Å), 17.0 Ta–B (2.41 to 2.49 Å) and 12.1 Ta–Ge (2.67 to 2.90 Å) bonds per nm², for the two new faces together.", "Another cut of this face gives 3.42 J/m²."]}, "run_times": {"this_property": ["The learned potential PET-OMat, first guess at the structure, which DFT may not use (16 atoms): 9 s on 4 vCPUs (Intel Xeon).", "The learned potential PET-OMat, screening and relaxations of candidate slabs, 3 runs (at most 112 atoms): from 62 s (1 face) to 4.9 min (13 faces) on 16 vCPUs (Intel Xeon), summing to 7.1 min.", "r²SCAN relaxation in a fixed cell (32 atoms, 36 k-points, cell with vacuum, 5 steps): 3.0 min on 4 vCPUs (Intel Xeon Platinum 8175M).", "r²SCAN relaxation in a fixed cell, 5 runs (cell with vacuum): from 43 s (64 atoms, 25 k-points, 6 steps) to 2.9 min (96 atoms, 20 k-points, 7 steps) on 16 vCPUs, summing to 8.6 min.", "r²SCAN single point, 5 runs: from 69 s (16 atoms, 972 k-points) to 4.2 min (32 atoms, 588 k-points) on 4 vCPUs, summing to 12 min.", "r²SCAN single point, 7 runs: from 35 s (16 atoms, 960 k-points) to 4.7 min (32 atoms, 480 k-points) on 16 vCPUs, summing to 16 min.", "Together these used 9.4 vCPU-hours.", "These runs were for 6 cuts of its faces together."]}}